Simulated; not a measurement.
{"property": "adsorption energy", "adsorbate": "SiMe3(NHSiMe3)", "adsorbate_name": "hexamethyldisilazane", "adsorbate_formula": "C6H19NSi2", "surface": "a free sheet of graphene", "series": ["Adsorption of trimethylsilyl compounds, Me3SiX, on a free sheet of graphene, changing the group X", "Adsorption of SiMe3(NHSiMe3) on layered materials, changing the material"], "definition": "The energy of the slab with one adsorbate, less those of the relaxed clean slab and the free adsorbate, so that a negative one means binding. It has no zero-point, thermal or spin–orbit term.", "method": "Plane-wave PAW DFT, with a dipole correction and Gaussian smearing of 0.2 eV, extrapolated to none. r²SCAN+rVV10 relaxed the slabs at a cutoff of 570 eV with a shifted 3×3 mesh. rev-vdW-DF2 and RPBE-D3 are self-consistent single points on those structures, at 510 eV. D3 is the dftd3 library's, with zero damping for RPBE. The free adsorbate is in a box, at Γ with 0.01 eV of smearing, relaxed from a conformer that the learned potential OrbMol chose. The DFT code's cutoffs are the middle of a smooth edge, and its single points have its search for lower electronic states. The slab's runs have no spin.", "slab": "The sheet has the bulk crystal's lattice, and one atom is held so that it can't drift. Its cell has 50 C, and one adsorbate on one side, which is 0.77 per nm².", "search": "The learned potential PET-MAD with D3 and another learned potential proposed poses from 240 starts and 48 further moves. DFT took a few steps in 10 trials, and went on to relax 4. The search was for the whole molecule, and didn't look for its reactions, whose products may lie much lower. Starts were put in contact, so a barrier may lie between the gas and a structure here.", "known_errors": "Against 9 measured energies of hydrocarbons, N₂ and CO on graphite or graphene, r²SCAN+rVV10 passed our check. It missed them by 0.01 eV on average (3% of their mean), and changes between like cases by 0.02 eV (7%). The other methods' errors in the energies were 6% in rev-vdW-DF2 and 6% in RPBE-D3. None of those adsorbates had Si, so this case counts as unchecked. In 76 adsorptions of molecules on silicon and, less often, its oxide and nitride, mostly weak ones, the mean differences from our values corrected to CCSD(T) were 8% (0.05 eV) for r²SCAN+rVV10, 10% for rev-vdW-DF2, 12% for ωB97M-V, 15% for RPBE-D3 and 17% for HSE06-D3. In 70 random cases, two searches that were at least as thorough as this one differed by over 0.05 eV in five (by up to 1.2 eV, or about 50%), and in a sixth only one of them found a minimum with the molecule whole. So a lower structure is missed in a few per cent or more. In 25 cases, 1.3 to 2 times the area moved the energy by 0.02 eV on average (1%), and 0.19 at most. In 27 cases on nine crystalline faces, a slab half as thick again moved it by 0.01 eV on average (1%) and 0.08 at most, but on rutile TiO₂(110) the thickness moved it by up to 0.3 eV (12%).", "adsorption_energy_eV": {"r²SCAN+rVV10": -0.52, "rev-vdW-DF2": -0.52, "RPBE-D3": -0.54}, "agreement": "The 3 functionals agree on the sign. They span 0.02 eV, or 4% of r²SCAN+rVV10's value.", "log10_of_the_desorption_rate_per_s": {"about": "Only an estimate, which takes the binding energy for the barrier. Its prefactor of 1e16 per second is assumed, and could be off by two or three powers of ten. Each 0.1 eV of error in the energy is about another, and r²SCAN+rVV10 mostly binds too strongly, so the true rate is probably higher, and may lie outside the range. A reaction may come first.", "150 °C": {"r²SCAN+rVV10": 10, "range_over_the_functionals": [10, 10]}, "300 °C": {"r²SCAN+rVV10": 11, "range_over_the_functionals": [11, 11]}}, "in_r²SCAN+rVV10": {"geometry": {"about": "A bond here is a distance within 0.4 Å of the sum of two covalent radii, or 0.3 Å with H.", "binding": "No atom of it is within bonding distance of the surface, and it has no ordinary hydrogen bond.", "pair_that_comes_nearest_to_a_bond_ang": {"adsorbate H to surface C": 2.73}, "height_of_its_lowest_C_over_the_outermost_C_ang": 3.49, "largest_move_in_the_slab_but_for_H_ang": {"C": 0.03}, "shortest_distance_to_its_periodic_images_ang": 5.79}, "parts_of_the_energy_eV": {"straining_the_slab": 0.0, "straining_the_adsorbate": 0.04, "between_its_periodic_images_without_the_slab": -0.01, "joining_the_two_in_those_shapes": -0.55}, "rVV10's_term_within_the_whole_eV": -0.39, "bader_charges_e": {"net_on_the_adsorbate's_atoms": 0.0}, "dipole_of_the_free_adsorbate_debye": 0.47, "work_function_clean_and_covered_eV": [4.27, 4.16], "structure": {"about": "In Å, from the slab's nearest atom, with z along the outward normal.", "cell_ang": [[12.274, 0.0, 0.0], [-6.137, 10.629, 0.0], [0.0, 0.0, 24.0]], "adsorbate": ["Si -1.86 0.08 4.58", "C -0.38 -0.36 3.51", "H 0.54 -0.35 4.10", "H -0.49 -1.35 3.07", "H -0.26 0.35 2.69", "C -1.99 -1.13 6.00", "H -1.10 -1.09 6.63", "H -2.09 -2.15 5.64", "H -2.86 -0.91 6.63", "C -3.40 -0.04 3.52", "H -3.38 0.68 2.70", "H -4.30 0.17 4.11", "H -3.51 -1.03 3.09", "C -1.33 4.44 6.01", "Si -1.47 3.24 4.58", "C 0.07 3.33 3.52", "C -2.94 3.70 3.52", "N -1.68 1.66 5.26", "H -2.22 4.41 6.65", "H -1.20 5.46 5.65", "H -0.46 4.20 6.64", "H 0.96 3.08 4.10", "H 0.01 2.65 2.68", "H 0.20 4.34 3.12", "H -2.81 4.70 3.09", "H -3.87 3.69 4.09", "H -3.05 3.01 2.68", "H -1.68 1.66 6.28"], "nearest_atoms_of_the_slab": ["C 0.00 0.00 0.00", "C -3.68 3.54 0.00", "C -3.68 2.13 0.01", "C 0.00 1.42 0.00", "C -2.45 0.00 0.00", "C -2.45 1.42 0.00", "C 1.23 2.13 0.02", "C -1.23 2.13 0.00", "C -2.46 4.25 0.00", "C -3.68 -0.71 0.01", "C -1.23 -0.71 0.00", "C 1.23 3.54 0.02", "C -1.23 3.54 0.00", "C 0.00 4.25 0.01", "C -4.91 0.00 0.02", "C -4.91 1.42 0.02", "C -1.23 -2.13 0.02", "C -2.45 5.67 0.02", "C 1.23 -0.71 0.02", "C -3.68 -2.13 0.03", "C 0.00 5.67 0.03", "C 0.00 -2.83 0.03", "C -4.91 4.25 0.02", "C 1.23 -2.13 0.02", "C -3.68 6.38 0.02", "C -2.45 -2.83 0.03", "C 2.45 1.42 0.03", "C -4.91 -2.83 0.04"]}}, "orbital_levels_from_the_vacuum_eV": {"about": "An empty level within 1.2 eV of the vacuum is left out.", "r²SCAN+rVV10": {"free_adsorbate": {"highest_filled": -5.75}}}, "runs_below": "They are those on the slab with its adsorbate, and any that ran out of memory. The references' had like inputs, and are left out with their warnings. The first steps were stopped after six on purpose, which the DFT code can call a failure.", "run_times": ["run in the DFT code that needed more memory: 43 s on 8 vCPUs (AMD EPYC).", "relaxations with a learned potential, and not DFT (78 atoms): 36 s on one shared H100.", "search for poses with the learned potential PET-MAD-S 1.6.0 and D3 (78 atoms): 1,658 s on 16 vCPUs (AMD EPYC).", "r²SCAN+rVV10 first steps from several poses in the DFT code, 3 runs (78 atoms): 401 to 791 s each on 8 vCPUs (AMD EPYC, Intel Xeon).", "r²SCAN+rVV10 relaxation, 3 runs (78 atoms): 45 to 822 s each on 8 vCPUs (AMD EPYC, Intel Xeon).", "r²SCAN+rVV10 single point, 3 runs (78 atoms): 47 to 115 s each on 8 vCPUs (AMD EPYC, Intel Xeon).", "rev-vdW-DF2 and RPBE single points (78 atoms): 60 s on 8 vCPUs (AMD EPYC)."]}